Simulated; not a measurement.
{"material": "rutile TiO₂ with 4 F for O and 1 Ti vacancy in 16 formula units, in the lowest arrangement found, stress-free", "wanted": "its permittivity, soft modes and gap, as a capacitor's dielectric", "series": ["rutile TiO₂ with n times 4 F for O and 1 Ti vacancy, in the lowest arrangement found, stress-free: the share changes"], "method": "Plane-wave PAW DFT in VASP 6.6.1 (a patched build, r10), at 0 K and without spin, in a neutral periodic cell, Ti₁₅O₂₈F₄. It has a cutoff of 600 eV, mostly the GW potentials, a correction for Pulay stress, and 8 k-points, moved a quarter of a step off Γ. The learned potential PET-MAD relaxed a sample of 640 distinct arrangements of the added and missing atoms. It then searched for distortions from 222 shaken starts, and PBEsol relaxed its lowest 8 minima and went on from the lowest. The arrangements had two searches, of which the second and longer favoured symmetric ones, and replaced the first only if PBEsol put it 3 meV per formula unit lower. Each functional relaxed the atoms and the lattice itself, and went on downhill wherever a vibration at Γ was unstable, alone or with a strain, whose stiffness was taken from the learned potential. So only distortions with this cell's period were tried. Force constants are by central differences: along all 138 directions in PBEsol, and along the soft and polar ones (17 in r²SCAN+rVV10 and 24 in the LDA) in the others, with PBEsol's between the rest. Optical permittivities and Born charges are by perturbation theory, which VASP doesn't have for meta-GGAs. So each permittivity that is labelled r²SCAN+rVV10 has that functional's structure and forces, but PBEsol's optical part and Born charges on that structure. For fields of 1 MV/cm, the atoms are relaxed at fixed strain under the field's forces on their zero-field Born charges, with the symmetry that the field leaves. Gaps are on a finer mesh through Γ. A hybrid's is for the r²SCAN+rVV10 structure, as PBEsol's gap there plus the hybrid's change from it on a coarse mesh. The dielectric-dependent hybrid is PBE0 with its share of exact exchange set to 1 over PBEsol's mean optical permittivity there.", "definitions": "Permittivities are relative and at fixed strain, for one domain with classical ions at 0 K, and have no part from moving walls, hopping defects or carriers. a, b and c are the conventional axes of the ideal rutile structure, as this cell deforms them. Where it shears them, values along a, b and c are along the three perpendicular directions that lie nearest to them. A mean is a third of the trace. A numerical range is for every force constant being 0.1 eV/Å² stiffer or softer, and a permittivity is given as over a value where a direction that carries a dipole is too flat to resolve. The permittivity between two fields is the change in electric displacement over the change in field, each applied to the relaxed cell. An axis's soft mode is the lowest transverse vibration that gives at least a tenth of the ions' permittivity along it, or else the one that gives most. Where several give about a tenth, a slight change in the forces can change which that is. A negative frequency is an imaginary one. A polar distortion is one that allows a polarisation which the ions on their ideal sites wouldn't, and may be only a dopant's off-centring. Shifts are from the nearest ideal sites, less the anions' mean shift. Their polarisation has no part from the electrons, and includes that of the atoms that move around a dopant or vacancy, which isn't ferroelectricity. Space groups hold within 0.012 Å, and coordinations are Hoppe's effective ones. A cell's framework is the bonds of the cations on Ti's sites, up to 1.3 times each one's mean length. The cell counts as its phase while it keeps most of the ideal framework's bonds, gains few others, and keeps roughly its shape, so it may be tilted, distorted, or rebuilt around a dopant.", "known_errors": ["Against measurements, where the first method is judged by marks that were set beforehand. In these checks alone, a cell with any polar distortion counts as having a 1/ε of 0, since none of the measured crystals is ferroelectric.", "1/ε of rutile, anatase, SnO₂ and GeO₂ at room temperature, in r²SCAN+rVV10, PBEsol and the LDA: 7 values are off by a mean 27%, 31% and 21%, or with signs −23%, −31% and −19% (mark 20%). That misses.", "1/ε of rutile, titanates and BaZrO₃ under 50 K, in r²SCAN+rVV10, PBEsol and the LDA: 6 values are off by a mean 32%, 49% and 31%, or with signs −27%, −49% and −2.7% (mark 20%). That misses.", "1/ε between undoped oxides or their axes, in r²SCAN+rVV10, PBEsol and the LDA: 20 changes are off by 23%, 24% and 26% of their mean size (mark 50%); the sign is right in 20, 20 and 20 of 20 (mark 80%). That passes. Scored again afterwards, with each polar cell's own permittivity: 20 changes are off by 24%, 26% and 26% of their mean size; the sign is right in 20, 19 and 20 of 20.", "1/ε with doping or alloying, in rutile, perovskites and MgO, where Al in rutile has only a sign, in r²SCAN+rVV10, PBEsol and the LDA: 7 changes are off by 132%, 122% and 136% of their mean size (mark 50%); the sign is right in 8, 5 and 7 of 10 (mark 80%). That misses. Scored again afterwards, with each polar cell's own permittivity: 7 changes are off by 62%, 72% and 63% of their mean size; the sign is right in 8, 6 and 7 of 10.", "SrTiO₃'s permittivity between ±1 MV/cm at room temperature, from a fit that is probably extrapolated, and which of two directions in rutile a field lowers more, in r²SCAN+rVV10, PBEsol and the LDA: 1 value is off by 39%, 54% and 17%, or with signs 39%, 54% and 17% (mark 30%); the sign is right in 1, 1 and 1 of 1 (mark 100%). That misses.", "Undoped oxides' soft modes at room temperature, in r²SCAN+rVV10, PBEsol and the LDA: 11 values are off by a mean 17%, 27% and 15%, or with signs −14%, −27% and −9% (mark 15%). That misses.", "Undoped oxides' lattice constants at room temperature, in r²SCAN+rVV10, PBEsol and the LDA: 12 values are off by a mean 0.2%, 0.3% and 1.2%, or with signs −0.2%, −0.3% and −1.2% (mark 0.5%). That passes.", "Undoped oxides' optical permittivity, which for the first method is PBEsol's on its structure, in r²SCAN+rVV10, PBEsol and the LDA: 7 values are off by a mean 15%, 16% and 15%, or with signs 15%, 16% and 15% (mark 10%). That misses.", "Undoped oxides' gaps, mostly optical ones, in HSE06, the dielectric-dependent hybrid, r²SCAN+rVV10, PBEsol and the LDA: 18 values are off by a mean 8%, 6%, 29%, 42% and 40%, or with signs −2.6%, 3.0%, −29%, −42% and −40% (mark 10%); 11 changes are off by 38%, 20%, 38%, 48% and 43% of their mean size (mark 50%); the sign is right in 10, 11, 10, 9 and 10 of 11 (mark 80%). That passes.", "Undoped rutile TiO₂ is much too soft here. Its permittivity in r²SCAN+rVV10 is about 270 along a and 440 along c, against a measured 90 and 167 at room temperature, and 115 and 251 at 4 K (Samara and Peercy). So it probably turns polar too readily with strain or dopants. In PBEsol even the stress-free crystal distorts, by its vibration at (½, ½, ¼), which the real one doesn't.", "A ferroelectric cell's permittivity is that of one frozen domain. So a dopant or strain that makes it more polar can lower it here, and yet raise it at room temperature, by bringing the Curie point nearer. No such permittivity has a check against measurements.", "A finer k-mesh moved a soft mode's force constant by up to 0.1 eV/Å² in rutile, anatase and SrTiO₃, which is about 3% of a permittivity of 100, and 30% of one of 1,000. Equivalent axes can differ by as much. Four cases were repeated whole on finer meshes, which moved their gaps by under 1%.", "In the first 63 repeats in Quantum ESPRESSO, with other potentials, PBEsol's 1/ε differed by a median 3%. Soft crystals differed more: KTaO₃'s permittivity was about 330 here and 2,500 there, and BaO's 109 and 75.", "A doped cell is one arrangement, and not an average over them. So the arrangement, and the cell's shape, can decide the sign of a change, and of a trend with the share.", "The learned potential slightly favours polar forms. Of the first 135 cells that were searched again from another seed, two ended lower, by 1 and 4 meV per formula unit. "], "doubts": ["Some of these results are doubtful; see the notes after them."], "static_permittivity_along_a_b_c": {"r²SCAN+rVV10": [156, 153, 239], "PBEsol": [247, 232, 381], "LDA": [116, 113, 183]}, "mean_static_permittivity": {"r²SCAN+rVV10": 183, "PBEsol": 287, "LDA": 137}, "principal_static_permittivities": {"r²SCAN+rVV10": [146, 162, 239], "PBEsol": [202, 274, 384], "LDA": [112, 115, 183]}, "optical_permittivity_along_a_b_c": {"PBEsol on the r²SCAN+rVV10 structure": [6.5, 6.44, 7.61], "PBEsol": [6.45, 6.39, 7.58], "LDA": [6.56, 6.5, 7.65]}, "along c (the most polarisable axis in PBEsol)": {"static_permittivity's_numerical_range": {"r²SCAN+rVV10": [219, 264], "PBEsol": [333, 451], "LDA": [173, 195]}, "permittivity_between_fields_of_±1_MV_per_cm": {"r²SCAN+rVV10": 173, "PBEsol": 230, "LDA": 155}, "polarisation_gained_in_each_field_uC_per_cm2": {"r²SCAN+rVV10": [15.79, 14.66], "PBEsol": [24.01, 16.49], "LDA": [13.99, 13.29]}, "energy_stored_in_each_field_J_per_cm3": {"r²SCAN+rVV10": [6.92, 6.51], "PBEsol": [8.34, 6.88], "LDA": [6.54, 6.19]}}, "soft_mode_along_a_b_c_per_cm": {"r²SCAN+rVV10": [69, 69, 68], "PBEsol": [53, 53, 53], "LDA": [78, 81, 80]}, "its_share_of_the_ions'_permittivity": {"r²SCAN+rVV10": [0.32, 0.23, 0.4], "PBEsol": [0.47, 0.29, 0.1], "LDA": [0.21, 0.12, 0.2]}, "the_cell's_lowest_and_highest_optical_vibration_per_cm": {"PBEsol": [53, 848]}, "gap_eV": {"r²SCAN+rVV10": 2.37, "PBEsol": 2.03, "LDA": 1.99, "HSE06": 3.57, "dielectric-dependent hybrid": 3.34}, "dielectric-dependent_hybrid's_share_of_exact_exchange": 0.146, "space_group": {"r²SCAN+rVV10": "P1, whose arrangement is itself polar", "PBEsol": "P1, whose arrangement is itself polar", "LDA": "P1, whose arrangement is itself polar"}, "a_b_c_A": {"r²SCAN+rVV10": [4.599, 4.599, 2.946], "PBEsol": [4.61, 4.61, 2.937], "LDA": [4.565, 4.564, 2.915]}, "angles_deg": {"r²SCAN+rVV10": [89.9, 90.1, 90.3], "PBEsol": [89.9, 90.1, 90.3], "LDA": [89.9, 90.1, 90.3]}, "volume_per_formula_unit_A3": {"r²SCAN+rVV10": 31.15, "PBEsol": 31.2, "LDA": 30.37}, "mean_polar_shift_of_Ti_along_a_b_c_A": {"r²SCAN+rVV10": [-0.03, -0.014, -0.017], "PBEsol": [-0.029, -0.014, -0.028], "LDA": [-0.03, -0.011, -0.017]}, "polarisation_of_the_ions'_shifts_by_formal_charges_uC_per_cm2": {"r²SCAN+rVV10": 7.6, "PBEsol": 8.5, "LDA": 7.6}, "what_explains_them_in_r²SCAN+rVV10": {"by_element": {"Ti": {"mean_bond_A": 1.942, "shortest_bond_A": 1.763, "coordination": 5.8, "largest_shift_A": 0.19, "mean_PBEsol_born_charge_along_a_b_c_e": [5.95, 5.88, 7.11]}, "O": {"largest_shift_A": 0.13, "mean_PBEsol_born_charge_along_a_b_c_e": [-2.94, -2.91, -3.56]}, "F": {"largest_shift_A": 0.15, "mean_PBEsol_born_charge_along_a_b_c_e": [-1.69, -1.73, -1.72]}}, "framework's_bonds": {"ideal": 90, "lost": 0, "new": 0}, "valence_edge": {"over_the_mean_potential_at_the_oxygen_cores_eV": 122.67, "elements'_shares": {"O": 0.95}}, "conduction_edge": {"over_the_mean_potential_at_the_oxygen_cores_eV": 125.04, "elements'_shares": {"Ti": 0.95, "O": 0.05}}}, "changes": {"from": "rutile TiO₂, stress-free", "1000 over the mean static permittivity": {"r²SCAN+rVV10": 2.4, "PBEsol": 1.4, "LDA": 3.2, "methods_agree_on_the_sign": "yes"}, "the permittivity between fields of ±1 MV/cm along the most polarisable axis": {"r²SCAN+rVV10": -131.0, "PBEsol": -185.0, "LDA": -117.0, "methods_agree_on_the_sign": "yes"}, "the gap, in eV": {"r²SCAN+rVV10": 0.16, "PBEsol": 0.16, "LDA": 0.15, "HSE06": 0.17, "dielectric-dependent hybrid": 0.34, "methods_agree_on_the_sign": "yes"}}, "r²SCAN+rVV10_structure": {"cell_A": [[4.584, 4.592, 5.893], [4.59, 4.584, -5.891], [-4.607, 4.607, -5.887]], "fractional_positions": {"Ti": "0.1145 0.3725 0.9987; 0.0028 0.9950 0.0111; 0.3752 0.1146 0.9987; 0.1159 0.8871 0.4824; 0.0020 0.5025 0.5000; 0.3813 0.6217 0.5136; 0.2524 0.2550 0.4976; 0.6348 0.3682 0.5151; 0.5003 0.0023 0.4986; 0.8856 0.1171 0.5176; 0.2431 0.7415 0.0049; 0.6247 0.8651 0.9988; 0.8630 0.6254 0.9988; 0.7255 0.2625 0.9846; 0.7483 0.7509 0.4978", "O": "0.0981 0.0996 0.4991; 0.2247 0.2779 0.6963; 0.4736 0.0292 0.6943; 0.0289 0.4739 0.3045; 0.1045 0.5946 0.0003; 0.2780 0.2223 0.3025; 0.1508 0.1517 0.9983; 0.5966 0.1002 0.0021; 0.0300 0.9695 0.8068; 0.1533 0.6539 0.5009; 0.3476 0.8493 0.4996; 0.5318 0.4705 0.7921; 0.2221 0.7773 0.1914; 0.4018 0.4034 0.4944; 0.5988 0.5999 0.4953; 0.7759 0.2238 0.8050; 0.6535 0.1542 0.4981; 0.8488 0.3473 0.5002; 0.9733 0.0275 0.1952; 0.7239 0.7774 0.6946; 0.9742 0.5263 0.6966; 0.5263 0.9742 0.3029; 0.4016 0.9013 0.9998; 0.7797 0.7231 0.3047; 0.6583 0.6574 0.0002; 0.8499 0.8503 0.9987; 0.9039 0.3996 0.0022; 0.9026 0.9035 0.4991", "F": "0.3441 0.3428 0.0005; 0.2624 0.7415 0.7925; 0.4720 0.5321 0.2042; 0.7396 0.2631 0.2090"}}, "notes_on_the_results": {"doubts": ["In PBEsol a field of 1 MV/cm seems to switch the cell to another polarisation or form, which may even lie slightly lower, so the permittivity between the fields includes that jump, and may not be reversible.", "In r²SCAN+rVV10, PBEsol and the LDA the cell is polar, so its permittivity may be a frozen ferroelectric's, and far from that at room temperature."]}, "run_times": ["a search with the learned potential PET-MAD, 3 runs (47 atoms): 305 to 503 s each on 16 vCPUs (AMD EPYC).", "a search with the learned potential PET-MAD, 3 runs (47 atoms): 552 to 1,056 s each on 32 vCPUs (AMD EPYC).", "PBEsol relaxation in VASP, 24 runs (47 atoms): 114 to 1,318 s each on 32 vCPUs (AMD EPYC, Intel Xeon).", "PBEsol forces on displaced atoms in VASP, 29 runs (47 atoms): 1,154 to 2,808 s each on 32 vCPUs (AMD EPYC, Intel Xeon).", "r²SCAN+rVV10 relaxation in VASP, 5 runs (47 atoms): 402 to 2,092 s each on 32 vCPUs (AMD EPYC, Intel Xeon).", "PBEsol permittivity and Born charges by perturbation theory in VASP, 3 runs (47 atoms): 1,698 to 3,609 s each on 32 vCPUs (AMD EPYC, Intel Xeon).", "r²SCAN+rVV10 forces on displaced atoms in VASP, 13 runs (47 atoms): 949 to 3,095 s each on 32 vCPUs (AMD EPYC, Intel Xeon).", "r²SCAN+rVV10 relaxation under constant forces in VASP, 4 runs (47 atoms): 1,882 to 2,864 s each on 32 vCPUs (AMD EPYC, Intel Xeon).", "r²SCAN+rVV10 levels on a fine mesh in VASP (47 atoms): 1,352 s on 32 vCPUs (AMD EPYC).", "PBEsol relaxation under constant forces in VASP, 2 runs (47 atoms): 1,128 to 1,152 s each on 32 vCPUs (AMD EPYC).", "PBEsol levels on a fine mesh in VASP, 4 runs (47 atoms): 550 to 1,126 s each on 32 vCPUs (AMD EPYC, Intel Xeon).", "LDA relaxation in VASP, 4 runs (47 atoms): 157 to 1,237 s each on 32 vCPUs (AMD EPYC).", "LDA forces on displaced atoms in VASP, 8 runs (47 atoms): 225 to 2,074 s each on 32 vCPUs (AMD EPYC, Intel Xeon).", "LDA permittivity and Born charges by perturbation theory in VASP (47 atoms): 2,854 s on 32 vCPUs (AMD EPYC).", "LDA relaxation under constant forces in VASP, 2 runs (47 atoms): 759 to 925 s each on 32 vCPUs (AMD EPYC, Intel Xeon).", "LDA levels on a fine mesh in VASP (47 atoms): 550 s on 32 vCPUs (Intel Xeon).", "HSE06 single point in VASP, 3 runs (47 atoms): 1,126 to 1,736 s each on 32 vCPUs (AMD EPYC, Intel Xeon).", "dielectric-dependent hybrid single point in VASP (47 atoms): 1,869 s on 32 vCPUs (AMD EPYC)."]}